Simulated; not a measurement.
{"formula": "EuCO3", "space_group": "Pnma", "property": "Raman spectrum", "method": {"name": "harmonic modes at Γ, from force constants by displacements in r²SCAN", "program": "The DFT code, with our own scripts for the modes and their symmetries", "known_error": "In our tests on 11 magnets with a gap, ten of them with a U, half of 62 measured Raman lines were met within 1.2%, and nine in ten within 3.8%."}, "notes": ["Only a few kinds of bond are examined in naming a mode's motion, so it may also stretch others.", "Scattering by magnons is left out.", "The remaining notes are on the crystal's structure and ground state.", "r²SCAN can make the volume of a compound of divalent Eu 5% too small.", "Going by its formulas, the lowest mixture of competing phases holds more trivalent Eu than the crystal does. r²SCAN binds that ion too weakly, and so puts the crystal too low against that mixture, by up to about 120 meV per atom.", "r²SCAN puts europium's filled 4f states too high, so the real gap may be much wider than r²SCAN's.", "r²SCAN can choose the wrong magnetic order, or give one to a crystal that really has none."], "caution": "The crystal's structure or ground state is in some doubt; see the notes after the results.", "values": {"lines_allowed_by_symmetry": 30, "strongest_line_cm-1": null, "strongest_line_percent_of_area": null, "strongest_line_efficiency_1e-9_per_cm_per_sr": null, "total_efficiency_1e-9_per_cm_per_sr": null, "lines": [{"frequency_cm-1": 75, "symmetry": "Ag", "kinetic_energy_and_motion": "Eu 83%"}, {"frequency_cm-1": 79, "symmetry": "B1g", "kinetic_energy_and_motion": "Eu 84%"}, {"frequency_cm-1": 90, "symmetry": "B3g", "kinetic_energy_and_motion": "Eu 91%"}, {"frequency_cm-1": 94, "symmetry": "B2g", "kinetic_energy_and_motion": "Eu 97%"}, {"frequency_cm-1": 100, "symmetry": "Ag", "kinetic_energy_and_motion": "Eu 96%"}, {"frequency_cm-1": 129, "symmetry": "B2g", "kinetic_energy_and_motion": "Eu 100%"}, {"frequency_cm-1": 147, "symmetry": "B1g", "kinetic_energy_and_motion": "O 95%; turns CO₃ groups"}, {"frequency_cm-1": 153, "symmetry": "B3g", "kinetic_energy_and_motion": "O 81%; shifts CO₃ groups"}, {"frequency_cm-1": 159, "symmetry": "Ag", "kinetic_energy_and_motion": "O 78%, C 17%; shifts CO₃ groups"}, {"frequency_cm-1": 169, "symmetry": "Ag", "kinetic_energy_and_motion": "O 70%, C 16%; shifts CO₃ groups"}, {"frequency_cm-1": 172, "symmetry": "B3g", "kinetic_energy_and_motion": "O 94%; turns CO₃ groups"}, {"frequency_cm-1": 182, "symmetry": "B2g", "kinetic_energy_and_motion": "O 93%; turns CO₃ groups"}, {"frequency_cm-1": 186, "symmetry": "B1g", "kinetic_energy_and_motion": "O 74%; shifts CO₃ groups"}, {"frequency_cm-1": 215, "symmetry": "B1g", "kinetic_energy_and_motion": "O 100%; turns CO₃ groups"}, {"frequency_cm-1": 233, "symmetry": "B2g", "kinetic_energy_and_motion": "O 79%, C 18%; shifts CO₃ groups"}, {"frequency_cm-1": 242, "symmetry": "B2g", "kinetic_energy_and_motion": "O 83%, C 16%; shifts CO₃ groups"}, {"frequency_cm-1": 250, "symmetry": "B3g", "kinetic_energy_and_motion": "O 98%; turns CO₃ groups"}, {"frequency_cm-1": 257, "symmetry": "Ag", "kinetic_energy_and_motion": "O 95%; turns CO₃ groups"}, {"frequency_cm-1": 686, "symmetry": "B3g", "kinetic_energy_and_motion": "O 92%; bends CO₃ groups"}, {"frequency_cm-1": 689, "symmetry": "Ag", "kinetic_energy_and_motion": "O 92%; bends CO₃ groups"}, {"frequency_cm-1": 692, "symmetry": "B1g", "kinetic_energy_and_motion": "O 92%; bends CO₃ groups"}, {"frequency_cm-1": 701, "symmetry": "B2g", "kinetic_energy_and_motion": "O 94%; bends CO₃ groups"}, {"frequency_cm-1": 823, "symmetry": "Ag", "kinetic_energy_and_motion": "C 79%, O 21%; bends CO₃ groups"}, {"frequency_cm-1": 855, "symmetry": "B2g", "kinetic_energy_and_motion": "C 80%, O 20%; bends CO₃ groups"}, {"frequency_cm-1": 1061, "symmetry": "B2g", "kinetic_energy_and_motion": "O 100%; stretches C–O symmetrically"}, {"frequency_cm-1": 1064, "symmetry": "Ag", "kinetic_energy_and_motion": "O 100%; stretches C–O symmetrically"}, {"frequency_cm-1": 1414, "symmetry": "B3g", "kinetic_energy_and_motion": "C 73%, O 27%; stretches C–O antisymmetrically"}, {"frequency_cm-1": 1433, "symmetry": "Ag", "kinetic_energy_and_motion": "C 72%, O 27%; stretches C–O antisymmetrically"}, {"frequency_cm-1": 1443, "symmetry": "B1g", "kinetic_energy_and_motion": "C 74%, O 26%; stretches C–O antisymmetrically"}, {"frequency_cm-1": 1533, "symmetry": "B2g", "kinetic_energy_and_motion": "C 72%, O 28%; stretches C–O antisymmetrically"}], "optical_modes_by_where_symmetry_allows_them": {"Raman": "9Ag + 6B1g + 9B2g + 6B3g", "infrared": "8B1u + 5B2u + 8B3u", "neither Raman nor infrared": "6Au"}}, "structure": {"cell": {"a": 5.95, "b": 5.102, "c": 8.443}, "sites": [["Eu", "4c", 0.2448, 0.25, 0.0842], ["C", "4c", 0.0863, 0.25, 0.7426], ["O", "4c", 0.0955, 0.25, 0.5903], ["O", "8d", 0.0872, 0.0314, 0.8192]], "relaxed_in": "r²SCAN", "starting_structure": "a calculated one from the Materials Project"}, "ground_state": {"method": "r²SCAN", "program": "dft", "energy_above_hull_meV_per_atom": 0, "magnetic_order": "ferromagnetic"}, "notes_on_the_results": {"notes": ["The lines' areas aren't calculated. The DFT code gives a magnet's only in a GGA, and in PBEsol without a U this one has no gap, or almost none.", "A separate calculation of its harmonic spectrum, by frozen waves, found no imaginary mode at its own wavevectors.", "The remaining notes are on the crystal's structure and ground state.", "Learned potentials relaxed some other structures of this formula and put them higher, and DFT didn't calculate them, so one may still be lower."]}, "run_times": {"this_property": ["r²SCAN finite-difference Γ-point phonons with their ground state (20 atoms, 160 k-points, spin-polarised): 16 min on 16 vCPUs (Intel Xeon).", "PBEsol single point (20 atoms, 36 k-points, spin-polarised): 15 s on 4 vCPUs (Intel Xeon).", "Together these used 4.3 vCPU-hours."]}}